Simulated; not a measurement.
{"film": "Ni", "face": "Ni(111)", "precursor": "Ni(EtCp)2", "co_reactants": ["N2O"], "abbreviations": {"EtCpH": "1-ethylcyclopentadiene, C7H10", "EtCp": "ethylcyclopentadienyl, C7H9"}, "about": "A calculated cycle of thermal atomic layer deposition (ALD), in growth on one face of the film itself, so it says nothing of nucleation on another material. Its values are calculated, and use a measurement only where they say so. The precursor and the process may never have been tried, and volatility wasn't calculated. * marks an adsorbed species, (g) a gas and (s) a solid. Formulas show which atoms are joined, and no multiple bonds.", "caveat": "In rev-vdW-DF2's tests of this slab with Cl, CO and an adatom, a finer k-mesh than the energies' moved an energy of adsorption by up to 0.01 eV (0.8%), a wider cell (where the site was the same) by 0.007 eV (0.4%), and more held layers by 0.01 eV (0.6%), where the percentages are of those energies' mean size. r²SCAN+rVV10 makes the clean slab a stronger magnet than rev-vdW-DF2 does (0.81 μB an atom against 0.65), and can stand apart on it: counted from CH₄ and H₂, it puts a C atom 0.48 eV higher, against at most 0.13 on the pure metals without spin.", "series": ["Thermal ALD on Ni(111) with N2O, in which the metal's precursor changes", "Thermal ALD on Ni(111) from Ni(EtCp)2, in which the co-reactant changes", "Thermal ALD from Ni(EtCp)2 and N2O, in which the film or its face changes"], "conditions": "Ni(EtCp)2 at 10 Pa for 2 s, then N2O at 100 Pa for 10 s, each followed by 5 s in vacuum.", "method": {"slab": "The slab was cut from the crystal at rev-vdW-DF2's lattice (a = 3.497 Å), and is 6.1 Å thick, with its lowest 50% of atoms held. It's a magnet in rev-vdW-DF2, with up to 0.7 μB on an atom, and the learned potentials that proposed its structures take no spin.", "dft": "Plane-wave PAW DFT in our DFT code. Each adsorbed fragment and each step was calculated alone on a slab about 11 to 14 Å wide. Learned potentials proposed poses and paths, and rev-vdW-DF2 gave the structures and the adsorbates' harmonic vibrations. r²SCAN+rVV10, optB88-vdW and RPBE are single points on those. optB88-vdW is close kin to rev-vdW-DF2, so their agreement shows little. RPBE has no dispersion, and can leave a molecule unbound on those structures, which acts as a false barrier to its landing, so its kinetics means little for bulky precursors.", "network": "The steps were listed by rule: the loss of each ligand, the scissions of small fragments, chosen transfers of H and of ligands, and the ways to volatile products. A step outside that list may be faster. A metal complex or silane that any of our cycles doses is taken only in the pose in which it lands, even where a step makes it on the face. Some have a form that is lower by 0.2 to about 2 eV, so such a step can be far too slow. A larger ligand breaks down only by the one or two routes that a rough search with the learned potential PET-MAD found easiest, and takes H in one order. That choice matters: for one Ru precursor, adding other cycles' carbon fragments cut the growth 7 to 600 times, and the precursor's own deposition thousands of times.", "rates": "Harmonic transition-state theory, on the adsorbates' own modes less a saddle's lowest, with those under 50 cm⁻¹ raised to that, and ideal gases with their full entropy. There's no tunnelling, and equivalent paths count once. Diffusion and a molecule's landing in its adsorbed state are assumed to have no barrier. An atom joins or leaves a solid, with no barrier, as a bare adatom. On a flat face a lone one usually lies well above the solid, so the last ligand may leave more easily at a real step or island. A metal atom can also do so with one of the face's O, as at a kink, and in a further run with one halogen. Either can give etching, which may or may not be real. Where DFT's layers of a compound film's own elements, or of Al or Zn, gather into islands, atoms also pass straight between those and the solids, which can speed etching as well as growth, though a step's values are a lone adatom's. Other atoms first have to leave theirs.", "simulation": "Our own mean-field rate equations, with 15 sites a nm² and nothing fitted to measurements, ran from the clean face for up to 100 cycles. Residues can go on building up for thousands, so even a growth that isn't marked as still changing may later fall, or stop. By-products never return, one with a metal, Si or B but no C or H leaves no faster than its vapour pressure in that functional allows (where it isn't also a reactant, and the calculated solids and 100 Pa of O2 can make it up; RPBE's is often many powers of ten above the others', and can give false etching), and the face keeps its structure. In a cycle, residues stay on top and block the face, and a solid that their chemical potentials favour is only noted. The precursor was also run by itself, on the steps that all its cycles on this face share, and once more with its metal's carbides, nitrides, oxides and phosphides free to grow and one atomic layer of the film within reach. Any carbon of its own can also become graphite, with no barrier, in a third such run, and in no other. In those three its own O, and its N except on a nitride, are crowded as its other fragments are. No other solid has a surface of its own, so the model can miss the growth of an oxide that ends a real window. The cycles ended sooner only where they repeated exactly, or were very slow to integrate. Any others are marked as still changing if their deposit varied by over 5% plus 0.005 atoms a nm² in the last 30, unless they swing. A swing's mean can depend on the time steps. Bare foreign adatoms that are under 1e-20 a site name no solid, unless the face also holds islands of them, or bare carbon chains.", "crowding": "A fragment's binding weakens as in DFT's layers of it, or of one with the same two or more atoms other than H, and steeply beyond the densest, which a small cell can make too sharp for a large ligand. Any other, and NH3, is raised by the layer's spreading pressure times its van der Waals footprint, and if it's volatile by at most its binding. Any attraction in DFT's layers is left out, unless single atoms gather into islands. A gas with a calculated vapour pressure counts as volatile above 1e-4 Pa, a sharp switch that can itself start or stop the growth. Only this cycle's own layers lend their curves, so another cycle on this face may crowd the same fragment differently. A molecule that may lie on top of the layer takes almost no room, so one that evaporates slowly can pile up past a layer. A metal complex's saddle is raised as its reactants are, and any other by the mean of its two sides. There are no hydrogen bonds between unlike species, so NH3 and H2O are hindered too much. In 5678 of our rev-vdW-DF2 calculations of a fragment or a saddle in a layer of another, made after this rule was chosen, the mean rise was 0.52 eV, and 0.80 eV by this rule, whose mean error was 0.50 eV (77% of the rises' mean size). 40% of those layers were of O, CO, Cl or F, and 75% on pure metals. A full layer can jam, since a step's products need their whole size in it, which can give a false lack of growth. Growth can be very sensitive to those sizes: making one residue 7% smaller cut one cycle's a hundredfold, and giving fragments that differ only in H their own sizes, in place of one, moved some onsets by over 200 K, in several functionals alike. The model also assumes that H crowds only H, that bare metal atoms crowd only each other, that a co-reactant's own O, N, halogen, Si, B, Al or Zn species crowd only each other (but for O beside a halide or oxide precursor), and that all the rest crowd each other. In DFT's layers those groups do crowd each other. The assumption stands in for a real layer's defects and for reactions on top of it, so the groups' amounts can add up to more than a real face holds. One further run has a single group. Where a layer was calculated in two cells, and its lone fragment binds more strongly in the wider one than in the narrower, that gain is left out, as is any smaller repulsion."}, "checks_against_measurements": ["This model missed our pass mark against published processes (70% of each outcome right, and temperatures within 50 K, better than guessing their median and 75% in order). So did an earlier version, whose cases guided its changes. It ran at its own doses, on flat faces, and is fitted to no case, but wasn't built blind to any. Growth counted, self-limited or not, at any temperature that the paper tried, unless one foreign solid stayed favoured. The figures are rev-vdW-DF2's. Its new cases are too few for a pass. Of 6 processes that grew the metal, it grew it in 3, but all of those are just old cases with one more dose. In 6 that grew an oxide or a nitride, it grew no metal, but nothing else either. For 7 precursors, its temperatures of decomposition were a mean 219 K from the published ones (42% of the absolute temperature; +162 K with its sign), or 120 K (23%; +40 K) if their carbon can become graphite, against 85 K for guessing their median. Many of the published ones are only upper bounds, and one is disputed. On the old cases, which are no test of the changes, it grew the metal in 19 of the 24 that did (RPBE in 4, and rev-vdW-DF2 in 2 if every adsorbate crowds every other), and wrongly in 3 of the 11 that didn't. It was off by 78 K (16%; +58 K) in 18 lowest reported temperatures of growth, against 47 K for guessing, and by 267 K (50%; +255 K) in 8 of decomposition, or 126 K (24%; +37 K) with graphite, against 86 K. Temperatures outside 50 to 650 °C count as those ends, and without graphite 9 of the 15 precursors didn't decompose below 650 °C. Most of the processes that grew the metal burn the ligands of Ru, Rh or Ir, and none confirms the model's growth from a chloride, or of a silicide or an aluminide.", "The model also missed our pass mark on published processes for Co, Cu, Ni, Pt, W and four nitrides, with no silicide or aluminide among them. They were listed beforehand, but the model was then changed after runs on closely related cycles, and a few weren't calculated. In rev-vdW-DF2 it grew the metal in 13 of 15 that did (7 if every adsorbate crowds every other, and 4 in RPBE), though two of those were only a Cu precursor's own decomposition. The count stayed at 13 until more of nitrogen's steps were added, which made it 14, but that came after these results had been seen, so the gain is no test. It grew the metal in just 2 of 12 more that had been set aside as poorer tests. It grew a conducting nitride in 2 of 10 that did, and only from 450 °C. Of 28 that gave an oxide, another nitride or nothing, it wrongly grew the conductor in 11 (4 with that crowding), and nothing in 14. With O₂ or O₃ as the only co-reactant, all 12 processes of Co, Cu, Ni and W really gave oxides, but it gave the metal in 7. It was off by a mean 122 K (23% of the absolute temperature; +89 K with its sign) in 11 lowest reported temperatures of growth, most of all on the nitrides, against 79 K for guessing their median. In 11 temperatures of decomposition, many only bounds and none on Cu or Ni, it was off by 264 K (51%; +264 K), or 135 K (26%; +84 K) with graphite, against 66 K. Those figures count as 650 °C the 2 that didn't grow below that, and the 7 that didn't decompose (1 with graphite).", "Against the tabulated enthalpies of 26 whole reactions of 12 precursors (halides, carbonyls and RuO₄), for each molecule of precursor, the mean absolute error was 1.57 eV (47% of the mean size) in rev-vdW-DF2, 1.59 (47%) in r²SCAN+rVV10, 1.94 (57%) in optB88-vdW and 1.76 (52%) in RPBE. Every one was too far uphill in every method, so the methods' spread doesn't show this error. VASP repeated three of them in all but RPBE, and was a further 0.05 to 0.36 eV uphill (2% to 13% of the error). In rev-vdW-DF2, 93 differences between them of over 0.3 eV (5.1 on average) were 15% off, and 95% had the right sign. So rev-vdW-DF2 missed our pass mark (0.5 eV and 15%). For 3 that burn two precursors' ligands, the mean absolute error was 5.53 eV (8.9% of the mean size) in rev-vdW-DF2, 4.46 (7.1%) in r²SCAN+rVV10, 5.67 (9.1%) in optB88-vdW and 4.88 (7.8%) in RPBE. So rev-vdW-DF2 missed our pass mark (the same).", "Against 15 barriers of small molecules on Ru, Rh, Ir and NiAl, derived from measurements (three are those of functionals that match molecular beams, one of them RPBE), the mean absolute error was 0.41 eV (46% of the mean size) in rev-vdW-DF2, 0.50 (55%) in r²SCAN+rVV10, 0.35 (39%) in optB88-vdW and 0.16 (18%) in RPBE. On average rev-vdW-DF2 put the 7 from the gas 0.56 eV (77%) too low, the 5 splittings on the surface 0.29 eV (31%) too low and the 3 recombinations 0.28 eV (22%) too high. In rev-vdW-DF2, 29 differences between them of over 0.2 eV (0.87 on average) were 58% off, and 86% had the right sign. So rev-vdW-DF2 missed our pass mark (0.2 eV and 25%, with differences under 50% off and 85% right in sign). RPBE met it. Trends between faces are barely tested. No measured case had a halogen, a precursor or a large ligand, or was on Mo or a silicide.", "Against 9 binding energies of H, O and small molecules on Ru, Rh and Ir, derived from measurements, the mean absolute error was 0.33 eV (29% of the mean size) in rev-vdW-DF2, 0.49 (43%) in r²SCAN+rVV10, 0.33 (29%) in optB88-vdW and 0.29 (25%) in RPBE. In rev-vdW-DF2, all of them were too strong. RPBE's error is mostly that of NH₃ and two alkanes, which it binds too weakly or not at all. In rev-vdW-DF2, 7 differences between them of over 0.2 eV (0.61 on average) were 25% off, and 100% had the right sign. So rev-vdW-DF2 missed our pass mark (0.2 eV and 25%, with differences under 50% off and 85% right in sign). Trends between faces are barely tested. No measured case had a halogen, a precursor or a large ligand, or was on Mo or a compound."], "this_network": {"fragments": 90, "steps": {"with a saddle": 156, "with an estimated top": 4}, "layers": 17}, "how_steps_are_given": "Each functional's list is the reaction energy and the barrier (electronic, in eV), and log10 of the rate constant per second at 200, 300 and 400 °C. All are for the bare face, and count from reactants that lie apart, so crowding changes them. A rate is the constant times each reactant's coverage, and a landing's is for one site at its dose's pressure. The bonds and the prefactor are rev-vdW-DF2's, and the prefactor goes with the electronic barrier at 300 °C. The lists of fastest steps rank only scissions, chosen transfers and desorption, and not additions or most other reverse steps, which may be faster.", "cycle": {"simulation": "rev-vdW-DF2's at 350 °C", "outcome": "self-limited growth", "its last cycle's balance for each Ni atom, to two figures, without traces but with side reactions, which an endless supply of gas can make huge": "Ni(EtCp)2(g) + 22 N2O(g) → Ni(s) + 7.5 CO2(g) + 0.24 HCN(g) + 6.2 CO(g) + 8.6 H2(g) + 22 N2(g) + 0.44 NO(g) + 0.28 H2O(g)", "route": "One closed route along that cycle's net flows, for one unit of Ni. Others run beside it, so its net reaction needn't be the balance.", "net": {"reaction": "Ni(EtCp)2(g) + 28 N2O(g) → Ni(s) + 14 CO2(g) + 9 H2(g) + 28 N2(g)", "electronic energy, and free energy at 200, 300 and 400 °C with each gas at 1 bar, in eV": {"rev-vdW-DF2": [-63.01, -80.35, -83.37, -86.47], "r²SCAN+rVV10": [-65.21, -82.55, -85.57, -88.66], "optB88-vdW": [-65.77, -83.11, -86.14, -89.23], "RPBE": [-65.9, -83.24, -86.26, -89.35]}, "agreement": "The functionals agree on the sign at 300 °C, where they differ by up to 2.89 eV, or 3% of its mean size.", "by_other_methods": {"about": "Enthalpy at 298 K, partly from measurement. The gases and the solid's free atoms are in each method, in Gaussians, with rev-vdW-DF2's vibrations. The atoms condense by their elements' measured enthalpies of sublimation (CRC Handbook, 2000), and a compound forms from its elements in rev-vdW-DF2. It has no spin–orbit coupling, whose lowering of a heavy atom would put deposition further downhill. No rate or simulation uses it. Against the tabulated enthalpies of 12 reductions of gaseous halides and oxides by H₂, the mean absolute error was 0.46 eV (20% of the mean size) in ωB97M-V, 0.55 (23%) in ωB97M(2) and 0.35 (15%) in CCSD(T). So ωB97M-V missed our pass mark (0.5 eV and 15%). On the 26 reactions by which the slabs' methods were checked, the mean absolute error was 0.72 eV (21% of the mean size) in ωB97M-V, 0.85 (25%) in ωB97M(2) and 0.32 (9.4%) in CCSD(T). On the 3 that burn ligands, the mean absolute error was 1.68 eV (2.7% of the mean size) in ωB97M-V, 1.68 (2.7%) in ωB97M(2) and 0.32 (2.1%) in CCSD(T) (on the 1 that gave a value). No scored case had Rh or Ir. The double hybrid ωB97M(2) can break down on Ni and Co complexes: it gives 4.0 eV for Ni(CO)4 → Ni + 4 CO, over twice CCSD(T)'s 1.9. No scored case had Co.", "enthalpy_at_25_°C_eV": {"ωB97M-V": -83.83, "ωB97M(2)": -82.23}}}, "doses": [{"dose": "Ni(EtCp)2", "sum": "Ni(EtCp)2(g) → Ni(s) + 14/5 CCHCHCHC* + 24/5 H2(g)", "steps": [{"step": "Ni(EtCp)2(g) → Ni(EtCp)2*", "rev-vdW-DF2": [-2.01, 0.0, 3.7, 3.7, 3.6], "r²SCAN+rVV10": [-1.93, 0.0, 3.7, 3.7, 3.6], "optB88-vdW": [-2.01, 0.0, 3.7, 3.7, 3.6], "RPBE": [0.13, 0.13, -4.0, -3.6, -3.4]}, {"step": "Ni(EtCp)2* → Ni(cyclo[C(CHCH3)CHCHCHCH])(EtCp)* + H*", "rev-vdW-DF2": [-1.76, 0.45, 9.6, 10.2, 10.7], "r²SCAN+rVV10": [-1.85, 0.47, 9.5, 10.1, 10.6], "optB88-vdW": [-1.5, 0.59, 8.2, 9.1, 9.7], "RPBE": [-0.08, 0.79, 6.1, 7.3, 8.2], "bonds_at_the_saddle": "C–H 1.46 Å", "log10_prefactor": 14.2}, {"step": "Ni(cyclo[C(CHCH3)CHCHCHCH])(EtCp)* → Ni(EtCp)* + cyclo[C(CHCH3)CHCHCHCH]*", "rev-vdW-DF2": [-0.31, 8.8, 9.6, 10.2], "r²SCAN+rVV10": [-0.16, 0.47, 7.8, 8.8, 9.5], "optB88-vdW": [-0.51, 0.21, 10.7, 11.1, 11.5], "RPBE": [-1.31, 0.09, 11.9, 12.1, 12.3], "bonds_at_the_saddle": "Ni–C 2.59 Å", "log10_prefactor": 13.0}, {"step": "cyclo[C(CHCH3)CHCHCHCH]* → cyclo[C(CHCH2)CHCHCHCH]* + H*", "times": "2", "rev-vdW-DF2": [-0.19, 0.54, 8.6, 9.3, 9.9], "r²SCAN+rVV10": [0.45, 9.5, 10.1, 10.6], "optB88-vdW": [-0.06, 0.68, 7.0, 8.1, 8.8], "RPBE": [0.11, 0.76, 6.2, 7.4, 8.2], "bonds_at_the_saddle": "C–H 1.42 Å", "log10_prefactor": 14.1}, {"step": "cyclo[C(CHCH2)CHCHCHCH]* → cyclo[C(CHCH)CHCHCHCH]* + H*", "times": "2", "rev-vdW-DF2": [-0.01, 0.61, 7.6, 8.6, 9.3], "r²SCAN+rVV10": [-0.03, 0.65, 7.2, 8.2, 8.9], "optB88-vdW": [0.05, 0.68, 6.9, 8.0, 8.7], "RPBE": [0.09, 0.71, 6.6, 7.7, 8.5], "bonds_at_the_saddle": "C–H 1.73 Å", "log10_prefactor": 14.0}, {"step": "cyclo[C(CHCH)CHCHCHCH]* → cyclo[C(CHC)CHCHCHCH]* + H*", "times": "2", "rev-vdW-DF2": [-0.04, 0.58, 8.1, 9.0, 9.6], "r²SCAN+rVV10": [0.05, 0.62, 7.6, 8.6, 9.3], "optB88-vdW": [-0.01, 0.61, 7.7, 8.7, 9.4], "RPBE": [0.02, 0.64, 7.4, 8.4, 9.2], "bonds_at_the_saddle": "C–H 1.77 Å", "log10_prefactor": 14.1}, {"step": "cyclo[C(CHC)CHCHCHCH]* → CHCHCHCHCCHC*", "times": "2", "rev-vdW-DF2": [0.61, 0.86, 4.5, 6.0, 7.1], "r²SCAN+rVV10": [0.55, 0.95, 3.5, 5.2, 6.4], "optB88-vdW": [0.67, 0.94, 3.7, 5.4, 6.5], "RPBE": [0.71, 0.96, 3.5, 5.2, 6.4], "bonds_at_the_saddle": "C–C 2.02 Å", "log10_prefactor": 13.6}, {"step": "CHCHCHCHCCHC* → CCHCHCHCCHC* + H*", "times": "2", "rev-vdW-DF2": [-0.1, 0.5, 8.9, 9.7, 10.3], "r²SCAN+rVV10": [-0.09, 0.49, 8.9, 9.7, 10.3], "optB88-vdW": [-0.1, 0.52, 8.6, 9.5, 10.1], "RPBE": [-0.09, 0.53, 8.5, 9.4, 10.0], "bonds_at_the_saddle": "C–H 1.70 Å", "log10_prefactor": 14.1}, {"step": "CCHCHCHCCHC* → CCHCHCHC* + CHC*", "times": "2", "rev-vdW-DF2": [-0.25, 0.89, 4.8, 6.4, 7.5], "r²SCAN+rVV10": [-0.1, 1.02, 3.4, 5.2, 6.5], "optB88-vdW": [-0.3, 0.86, 5.1, 6.7, 7.7], "RPBE": [-0.55, 0.64, 7.4, 8.5, 9.3], "bonds_at_the_saddle": "C–C 1.98 Å", "log10_prefactor": 14.2}, {"step": "CHC* + H* → C2H2*", "times": "2/5", "rev-vdW-DF2": [-0.31, 0.82, 5.1, 6.6, 7.7], "r²SCAN+rVV10": [-0.29, 0.84, 4.9, 6.5, 7.6], "optB88-vdW": [-0.34, 0.83, 4.9, 6.5, 7.6], "RPBE": [-0.39, 0.85, 4.8, 6.3, 7.5], "bonds_at_the_saddle": "C–H 1.77 Å", "log10_prefactor": 13.8}, {"step": "C2H2* → 2 CH*", "times": "2/5", "rev-vdW-DF2": [0.32, 1.07, 2.0, 4.0, 5.3], "r²SCAN+rVV10": [0.52, 1.18, 0.8, 2.9, 4.4], "optB88-vdW": [0.28, 1.07, 2.0, 4.0, 5.3], "RPBE": [0.31, 1.09, 1.8, 3.8, 5.2], "bonds_at_the_saddle": "C–C 1.90 Å", "log10_prefactor": 13.3}, {"step": "CHC* + CH* → CHCHC*", "times": "4/5", "rev-vdW-DF2": [0.06, 0.99, 2.4, 4.2, 5.5], "r²SCAN+rVV10": [0.06, 0.95, 2.8, 4.6, 5.8], "optB88-vdW": [0.04, 1.01, 2.1, 4.0, 5.4], "RPBE": [0.03, 1.0, 2.2, 4.1, 5.4], "bonds_at_the_saddle": "C–C 2.00 Å", "log10_prefactor": 12.9}, {"step": "CHCHC* → CCHC* + H*", "times": "4/5", "rev-vdW-DF2": [0.14, 0.79, 6.0, 7.3, 8.2], "r²SCAN+rVV10": [0.15, 0.82, 5.6, 7.0, 7.9], "optB88-vdW": [0.19, 0.84, 5.3, 6.7, 7.7], "RPBE": [0.21, 0.87, 5.0, 6.5, 7.5], "bonds_at_the_saddle": "C–H 1.79 Å", "log10_prefactor": 14.2}, {"step": "CCHC* + CHC* → CCHCCHC*", "times": "4/5", "rev-vdW-DF2": [-0.48, 0.99, 2.5, 4.4, 5.7], "r²SCAN+rVV10": [-0.52, 1.02, 2.3, 4.2, 5.5], "optB88-vdW": [-0.52, 0.96, 2.9, 4.7, 6.0], "RPBE": [-0.51, 1.02, 2.2, 4.1, 5.5], "bonds_at_the_saddle": "C–C 2.15 Å", "log10_prefactor": 13.1}, {"step": "CCHCCHC* + H* → CCHCHCHC*", "times": "4/5", "rev-vdW-DF2": [-0.67, 0.56, 7.3, 8.4, 9.1], "r²SCAN+rVV10": [-0.57, 0.55, 7.4, 8.4, 9.2], "optB88-vdW": [-0.84, 0.58, 7.1, 8.2, 8.9], "RPBE": [-1.11, 0.56, 7.3, 8.3, 9.1], "bonds_at_the_saddle": "C–H 1.69 Å", "log10_prefactor": 13.3}, {"step": "2 H* → H2*, with no saddle by assumption", "times": "24/5", "note": "Many starts of H2* fell apart as they relaxed on the learned potential PET-MAD, so the simulation lets it split and rejoin with no saddle, beside any path that has one. DFT didn't test that.", "reaction_energy_eV": {"rev-vdW-DF2": 0.82, "r²SCAN+rVV10": 0.85, "optB88-vdW": 0.79, "RPBE": 0.76}}, {"step": "H2* → H2(g)", "times": "24/5", "rev-vdW-DF2": [0.26, 0.26, 11.8, 12.2, 12.4], "r²SCAN+rVV10": [0.35, 0.35, 10.9, 11.4, 11.7], "optB88-vdW": [0.2, 0.2, 12.5, 12.7, 12.9], "RPBE": [0.0, 0.0, 13.0, 13.1, 13.1], "log10_prefactor": 14.4}, {"step": "NiO(EtCp)* → NiO* + (EtCp)*", "note": "Its top is the highest of several saddles.", "rev-vdW-DF2": [0.23, 0.54, 7.4, 8.3, 8.9], "r²SCAN+rVV10": [0.44, 0.77, 4.9, 6.2, 7.1], "optB88-vdW": [0.36, 0.64, 6.3, 7.4, 8.1], "RPBE": [0.82, 1.32, -1.0, 1.4, 3.0], "bonds_at_the_saddle": "Ni–C 3.07 Å", "log10_prefactor": 13.0}, {"step": "(EtCp)* → cyclo[C(CHCH3)CHCHCHCH]* + H*", "rev-vdW-DF2": [-0.3, 0.35, 10.4, 10.8, 11.1], "r²SCAN+rVV10": [-0.27, 0.36, 10.3, 10.7, 11.0], "optB88-vdW": [-0.25, 0.43, 9.5, 10.1, 10.5], "RPBE": [0.04, 0.65, 7.2, 8.2, 8.8], "bonds_at_the_saddle": "C–H 1.45 Å", "log10_prefactor": 13.9}, {"step": "NiO* → Ni(s) + O*, as at a kink, with no saddle by assumption", "reaction_energy_eV": {"rev-vdW-DF2": -1.32, "r²SCAN+rVV10": -1.31, "optB88-vdW": -1.27, "RPBE": -1.27}}, {"step": "Ni(EtCp)* + O* → NiO(EtCp)*", "rev-vdW-DF2": [0.17, 0.35, 9.0, 9.6, 10.1], "r²SCAN+rVV10": [-0.05, 0.24, 10.1, 10.5, 10.9], "optB88-vdW": [0.17, 0.33, 9.1, 9.8, 10.2], "RPBE": [0.24, 0.41, 8.3, 9.1, 9.6], "bonds_at_the_saddle": "Ni–O 2.38 Å", "log10_prefactor": 12.7}]}, {"dose": "N2O", "sum": "14/5 CCHCHCHC* + 28 N2O(g) → 14 CO2(g) + 21/5 H2(g) + 28 N2(g)", "steps": [{"step": "N2O(g) → N2O*", "times": "28", "rev-vdW-DF2": [-0.61, 0.0, 5.1, 5.0, 5.0], "r²SCAN+rVV10": [-0.96, 0.0, 5.1, 5.0, 5.0], "optB88-vdW": [-0.61, 0.0, 5.1, 5.0, 5.0], "RPBE": [0.42, 0.42, -3.0, -2.2, -1.6]}, {"step": "N2O* → N2* + O*", "times": "28", "rev-vdW-DF2": [-2.68, 0.09, 11.8, 11.9, 12.1], "r²SCAN+rVV10": [-2.68, 0.01, 12.6, 12.6, 12.6], "optB88-vdW": [-2.78, 0.08, 11.9, 12.0, 12.1], "RPBE": [-2.91, 0.12, 11.4, 11.6, 11.8], "bonds_at_the_saddle": "N–O 1.41 Å", "log10_prefactor": 12.7}, {"step": "N2* → N2(g)", "times": "28", "rev-vdW-DF2": [0.53, 0.53, 10.0, 10.9, 11.4], "r²SCAN+rVV10": [0.59, 0.59, 9.5, 10.4, 11.0], "optB88-vdW": [0.53, 0.53, 10.0, 10.9, 11.4], "RPBE": [0.09, 0.09, 13.0, 13.1, 13.1], "log10_prefactor": 15.6}, {"step": "CCHCHCHC* + O* → CCHCHCHCO*", "times": "7", "rev-vdW-DF2": [0.65, 1.5, -2.3, 0.4, 2.4], "r²SCAN+rVV10": [0.62, 1.42, -1.5, 1.1, 3.0], "optB88-vdW": [0.76, 1.52, -2.5, 0.3, 2.3], "RPBE": [0.84, 1.54, -2.7, 0.1, 2.1], "bonds_at_the_saddle": "C–O 1.83 Å", "log10_prefactor": 13.6}, {"step": "CCHCHCHCO* → CHCHCHC* + CO*", "times": "7", "rev-vdW-DF2": [-0.65, 0.47, 8.7, 9.5, 10.1], "r²SCAN+rVV10": [-0.56, 0.55, 7.8, 8.8, 9.5], "optB88-vdW": [-0.62, 0.49, 8.5, 9.4, 10.0], "RPBE": [-0.74, 0.42, 9.3, 10.0, 10.5], "bonds_at_the_saddle": "C–C 1.85 Å", "log10_prefactor": 13.7}, {"step": "CHCHCHC* → CCHCHC* + H*", "times": "7", "rev-vdW-DF2": [-0.07, 0.52, 8.8, 9.6, 10.2], "r²SCAN+rVV10": [-0.01, 0.53, 8.8, 9.6, 10.2], "optB88-vdW": [-0.05, 0.57, 8.3, 9.2, 9.9], "RPBE": [-0.03, 0.59, 8.2, 9.1, 9.7], "bonds_at_the_saddle": "C–H 1.60 Å", "log10_prefactor": 14.2}, {"step": "CCHCHC* + O* → CCHCHCO*", "times": "7", "rev-vdW-DF2": [0.28, 1.37, -0.8, 1.7, 3.5], "r²SCAN+rVV10": [0.48, 1.5, -2.2, 0.6, 2.5], "optB88-vdW": [0.19, 1.31, -0.2, 2.2, 3.9], "RPBE": [0.02, 1.25, 0.4, 2.7, 4.3], "bonds_at_the_saddle": "C–O 1.85 Å", "log10_prefactor": 13.7}, {"step": "CCHCHCO* → CHCHC* + CO*", "times": "7", "rev-vdW-DF2": [-0.67, 0.52, 8.0, 8.9, 9.5], "r²SCAN+rVV10": [-0.59, 0.46, 8.5, 9.4, 10.0], "optB88-vdW": [-0.57, 0.63, 6.8, 7.9, 8.7], "RPBE": [-0.63, 0.53, 7.8, 8.7, 9.4], "bonds_at_the_saddle": "C–C 1.81 Å", "log10_prefactor": 13.4}, {"step": "CHCHC* → CHC* + CH*", "times": "14/5", "rev-vdW-DF2": [-0.06, 0.92, 3.9, 5.5, 6.7], "r²SCAN+rVV10": [-0.06, 0.89, 4.2, 5.8, 6.9], "optB88-vdW": [-0.04, 0.97, 3.3, 5.1, 6.3], "RPBE": [-0.03, 0.97, 3.3, 5.1, 6.3], "bonds_at_the_saddle": "C–C 2.00 Å", "log10_prefactor": 13.6}, {"step": "CHCHC* → CCHC* + H*", "times": "21/5", "values": "as above"}, {"step": "CO* + O* → CO2*", "times": "14", "rev-vdW-DF2": [1.13, 1.62, -3.8, -0.8, 1.4], "r²SCAN+rVV10": [1.22, 1.52, -2.7, 0.1, 2.1], "optB88-vdW": [1.07, 1.62, -3.7, -0.7, 1.4], "RPBE": [0.49, 1.59, -3.4, -0.5, 1.6], "bonds_at_the_saddle": "O–C 1.59 Å", "log10_prefactor": 13.5}, {"step": "CO2* → CO2(g)", "times": "14", "rev-vdW-DF2": [0.15, 0.15, 12.5, 12.6, 12.7], "r²SCAN+rVV10": [0.22, 0.22, 11.8, 12.0, 12.2], "optB88-vdW": [0.21, 0.21, 11.9, 12.1, 12.3], "RPBE": [-0.08, 0.0, 13.0, 13.1, 13.1], "log10_prefactor": 14.0}, {"step": "2 CH* → C2H2*", "times": "7/5", "rev-vdW-DF2": [-0.32, 0.75, 5.0, 6.5, 7.4], "r²SCAN+rVV10": [-0.52, 0.66, 6.0, 7.3, 8.1], "optB88-vdW": [-0.28, 0.78, 4.6, 6.1, 7.2], "RPBE": [-0.31, 0.78, 4.7, 6.2, 7.2], "bonds_at_the_saddle": "C–C 1.90 Å", "log10_prefactor": 13.0}, {"step": "C2H2* → CHC* + H*", "times": "7/5", "rev-vdW-DF2": [0.31, 1.13, 2.9, 4.8, 6.1], "r²SCAN+rVV10": [0.29, 1.13, 2.9, 4.8, 6.2], "optB88-vdW": [0.34, 1.17, 2.4, 4.4, 5.8], "RPBE": [0.39, 1.24, 1.7, 3.9, 5.3], "bonds_at_the_saddle": "C–H 1.77 Å", "log10_prefactor": 14.7}, {"step": "CCHC* + CHC* → CCHCCHC*", "times": "21/5", "values": "as above"}, {"step": "CCHCCHC* + H* → CCHCHCHC*", "times": "21/5", "values": "as above"}, {"step": "2 H* → H2*, with no saddle by assumption", "times": "21/5", "values": "as above"}, {"step": "H2* → H2(g)", "times": "21/5", "values": "as above"}]}]}, "competing_reactions": {"fastest_steps_of_each_reactant_and_ligand": {"Ni(EtCp)2*": [{"step": "Ni(EtCp)2* → Ni(cyclo[C(CHCH3)CHCHCHCH])(EtCp)* + H*", "values": "as above"}, {"step": "Ni(EtCp)2* + H* → Ni(EtCp)* + EtCpH*", "note": "Its top isn't a converged saddle, but is held where a learned potential's was.", "rev-vdW-DF2": [-1.13, 9.0, 9.7, 10.2], "r²SCAN+rVV10": [-1.09, 0.27, 10.2, 10.7, 11.0], "optB88-vdW": [-1.18, 0.39, 8.9, 9.6, 10.1], "RPBE": [-0.79, 0.63, 6.4, 7.5, 8.3], "log10_prefactor": 13.1}, {"step": "Ni(EtCp)2* → Ni(EtCp)* + (EtCp)*", "note": "Its top isn't a converged saddle, but is held where a learned potential's was.", "rev-vdW-DF2": [-1.78, 0.51, 7.3, 8.1, 8.7], "r²SCAN+rVV10": [-1.74, 0.47, 7.8, 8.5, 9.0], "optB88-vdW": [-1.75, 0.6, 6.3, 7.3, 8.0], "RPBE": [-1.42, 1.02, 1.9, 3.7, 4.9], "log10_prefactor": 12.6}, {"step": "Ni(EtCp)2* → Ni(EtCp)2(g)", "rev-vdW-DF2": [2.01, 2.01, -2.1, 1.6, 4.1], "r²SCAN+rVV10": [1.93, 1.93, -1.3, 2.2, 4.7], "optB88-vdW": [2.01, 2.01, -2.2, 1.5, 4.1], "RPBE": [-0.13, 0.0, 13.0, 13.1, 13.1], "log10_prefactor": 19.2}], "N2O*": [{"step": "N2O* → N2* + O*", "values": "as above"}, {"step": "N2O* → N2O(g)", "rev-vdW-DF2": [0.61, 0.61, 10.2, 11.3, 12.0], "r²SCAN+rVV10": [0.96, 0.96, 6.4, 8.2, 9.4], "optB88-vdW": [0.61, 0.61, 10.1, 11.2, 12.0], "RPBE": [-0.42, 0.0, 13.0, 13.1, 13.1], "log10_prefactor": 16.6}, {"step": "N2O* → NO* + N*", "rev-vdW-DF2": [-1.65, 0.34, 9.8, 10.4, 10.9], "r²SCAN+rVV10": [-1.28, 0.63, 6.8, 7.9, 8.7], "optB88-vdW": [-1.63, 0.37, 9.5, 10.2, 10.7], "RPBE": [-1.65, 0.28, 10.5, 11.0, 11.4], "bonds_at_the_saddle": "N–N 1.61 Å", "log10_prefactor": 13.4}], "(EtCp)*": [{"step": "(EtCp)* → cyclo[C(CHCH3)CHCHCHCH]* + H*", "values": "as above"}, {"step": "(EtCp)* + O* → cyclo[C(CHCH3)CHCHCHCH]* + OH*", "rev-vdW-DF2": [-0.07, 0.98, 3.8, 5.4, 6.5], "r²SCAN+rVV10": [-0.24, 0.84, 5.4, 6.7, 7.6], "optB88-vdW": [-0.07, 0.98, 3.9, 5.4, 6.6], "RPBE": [0.22, 1.08, 2.9, 4.6, 5.8], "bonds_at_the_saddle": "C–H 1.44 Å, H–O 1.14 Å", "log10_prefactor": 14.1}]}, "the_precursor_alone": {"about": "One dose and purge of the precursor on the clean face at 400 °C, in rev-vdW-DF2's simulation.", "gases_given_off_less_taken_up_per_nm2": {"H2(g)": 8.6, "Ni(EtCp)2(g)": -1.8}, "left_on_each_nm2": {"CCHCHCHC*": 4.9, "CCHCCHC*": 0.082}, "one_of_its_routes": "Ni(EtCp)2(g) → Ni(s) + 14/5 CCHCHCHC* + 24/5 H2(g)", "steps": [{"step": "Ni(EtCp)2(g) → Ni(EtCp)2*", "values": "as above"}, {"step": "Ni(EtCp)2* → Ni(cyclo[C(CHCH3)CHCHCHCH])(EtCp)* + H*", "values": "as above"}, {"step": "Ni(cyclo[C(CHCH3)CHCHCHCH])(EtCp)* → Ni(EtCp)* + cyclo[C(CHCH3)CHCHCHCH]*", "values": "as above"}, {"step": "Ni(EtCp)* → Ni* + (EtCp)*", "note": "Its top is the highest of several saddles.", "rev-vdW-DF2": [0.25, 0.63, 6.3, 7.3, 8.1], "r²SCAN+rVV10": [0.35, 0.67, 5.9, 6.9, 7.7], "optB88-vdW": [0.36, 0.71, 5.4, 6.6, 7.4], "RPBE": [0.85, 1.39, -1.8, 0.6, 2.4], "bonds_at_the_saddle": "Ni–C 2.78 Å", "log10_prefactor": 12.9}, {"step": "(EtCp)* → cyclo[C(CHCH3)CHCHCHCH]* + H*", "values": "as above"}, {"step": "cyclo[C(CHCH3)CHCHCHCH]* → cyclo[C(CHCH2)CHCHCHCH]* + H*", "times": "2", "values": "as above"}, {"step": "cyclo[C(CHCH2)CHCHCHCH]* → cyclo[C(CHCH)CHCHCHCH]* + H*", "times": "2", "values": "as above"}, {"step": "cyclo[C(CHCH)CHCHCHCH]* → cyclo[C(CHC)CHCHCHCH]* + H*", "times": "2", "values": "as above"}, {"step": "cyclo[C(CHC)CHCHCHCH]* → CHCHCHCHCCHC*", "times": "2", "values": "as above"}, {"step": "CHCHCHCHCCHC* → CCHCHCHCCHC* + H*", "times": "2", "values": "as above"}, {"step": "CCHCHCHCCHC* → CCHCHCHC* + CHC*", "times": "2", "values": "as above"}, {"step": "CHC* → CH* + C*", "times": "2/5", "rev-vdW-DF2": [0.44, 1.3, -0.6, 1.7, 3.4], "r²SCAN+rVV10": [0.66, 1.51, -2.8, -0.1, 1.8], "optB88-vdW": [0.42, 1.31, -0.7, 1.6, 3.3], "RPBE": [0.5, 1.35, -1.1, 1.3, 3.1], "bonds_at_the_saddle": "C–C 1.96 Å", "log10_prefactor": 13.2}, {"step": "CH* → C* + H*", "times": "2/5", "rev-vdW-DF2": [0.43, 1.3, 0.7, 3.0, 4.5], "r²SCAN+rVV10": [0.42, 1.27, 1.0, 3.2, 4.7], "optB88-vdW": [0.48, 1.36, 0.1, 2.5, 4.1], "RPBE": [0.58, 1.43, -0.7, 1.8, 3.5], "bonds_at_the_saddle": "C–H 1.73 Å", "log10_prefactor": 14.4}, {"step": "CHC* + C* → CCHC*", "times": "4/5", "rev-vdW-DF2": [-0.23, 1.04, 2.1, 4.0, 5.4], "r²SCAN+rVV10": [-0.21, 0.98, 2.7, 4.5, 5.8], "optB88-vdW": [-0.25, 1.03, 2.1, 4.1, 5.4], "RPBE": [-0.34, 0.99, 2.5, 4.4, 5.7], "bonds_at_the_saddle": "C–C 2.03 Å", "log10_prefactor": 13.1}, {"step": "CCHC* + CHC* → CCHCCHC*", "times": "4/5", "values": "as above"}, {"step": "CCHCCHC* + H* → CCHCHCHC*", "times": "4/5", "values": "as above"}, {"step": "2 H* → H2*, with no saddle by assumption", "times": "24/5", "values": "as above"}, {"step": "H2* → H2(g)", "times": "24/5", "values": "as above"}, {"step": "Ni* → Ni(s)", "reaction_energy_eV": {"rev-vdW-DF2": -1.17, "r²SCAN+rVV10": -1.26, "optB88-vdW": -1.11, "RPBE": -1.05}}]}, "by_thermodynamics": {"about": "Each reactant's most favourable overall reaction by itself or with the film, whatever its rate, among the calculated solids and this network's gases, by rev-vdW-DF2's free energy at 300 °C.", "Ni(EtCp)2": {"reaction": "Ni(EtCp)2(g) → Ni(s) + 19/2 C(s) + 9/2 CH4(g)", "electronic energy, and free energy at 200, 300 and 400 °C with each gas at 1 bar, in eV": {"rev-vdW-DF2": [-5.77, -7.82, -8.19, -8.54], "r²SCAN+rVV10": [-5.61, -7.66, -8.03, -8.39], "optB88-vdW": [-5.9, -7.95, -8.33, -8.68], "RPBE": [-4.84, -6.89, -7.26, -7.62]}, "agreement": "The functionals agree on the sign at 300 °C, where they differ by up to 1.07 eV, or 13% of its mean size."}, "N2O": {"reaction": "Ni(s) + N2O(g) → NiO(s) + N2(g)", "electronic energy, and free energy at 200, 300 and 400 °C with each gas at 1 bar, in eV": {"rev-vdW-DF2": [-1.77, -1.77, -1.76, -1.76], "r²SCAN+rVV10": [-2.92, -2.92, -2.91, -2.91], "optB88-vdW": [-2.06, -2.06, -2.05, -2.05], "RPBE": [-1.43, -1.43, -1.42, -1.42]}, "agreement": "The functionals agree on the sign at 300 °C, where they differ by up to 1.49 eV, or 73% of its mean size."}}, "decomposition_in_the_gas": {"method": "Single points in Gaussian bases in our DFT code, on PBE0-D3(BJ) structures, for the single steps that a search with the learned potential OrbMol-v2 found likeliest. Saddles have transition-state theory's rates, and bonds that break without one a ceiling, from rejoining at every collision. The rates are for 10 Pa of the vapour in 100 Pa of N2, and are forward ones alone, so less is lost where the products rejoin. Surfaces, chains and routes of several steps aren't counted, and can be far faster. Against 5 measured rates of silanes' and aluminium alkyls' eliminations at high pressure, the rates were off by a mean factor of 18.1 in ωB97M-V, 19.8 in PBE0-D3(BJ) and 86.0 in r²SCAN-D4. As free-energy barriers, in ωB97M-V, 8 differences between them of over 0.2 eV (0.68 on average) were 29% off, and 100% had the right sign. So ωB97M-V missed our pass mark (tenfold, with differences under 50% off and 85% right in sign). No transition metal's rate was checked, nor the slowing at low pressure. These rates aren't in the simulation.", "Ni(EtCp)2": {"fastest_at_400_°C": "Ni(EtCp)2 → NiH(EtCp) + cyclo[C(CHCH3)CHCHCHCH]", "log10 of a ceiling on the calculated channels' forward rate per second at 200, 300 and 400 °C": {"ωB97M-V": [-12.8, -8.1, -4.6], "PBE0-D3(BJ)": [-11.4, -7.0, -3.7], "r²SCAN-D4": [-8.5, -4.0, -0.8], "ωB97M(2)": [-11.2, -6.0, -2.4]}}, "N2O": {"fastest_at_400_°C": "N2O → N2 + O", "doubts": ["Some of these results are doubtful; see the notes after them."], "log10 of a ceiling on the calculated channels' forward rate per second at 200, 300 and 400 °C": {"ωB97M-V": [-8.2, -5.2, -3.2], "PBE0-D3(BJ)": [-12.3, -8.5, -5.9], "r²SCAN-D4": [-14.2, -10.2, -7.3], "ωB97M(2)": [-8.5, -5.5, -3.4], "CCSD(T)": [-7.4, -4.6, -2.6]}, "notes_on_the_results": {"doubts": ["The fastest channel, N2O → N2 + O, needs a change of spin, so its real rate may be lower by many powers of ten."]}}}}, "simulated_growth": {"about": "Simulated every 25 °C. Growth is the metal's atoms a nm² in the last cycle, and counts from 0.15. It's unlimited, as in chemical vapour deposition, if it's over 30 or if a dose of the precursor by itself still deposits over a quarter as much after 200 to 1,900 s of it, on the shared steps, which lack any traps or routes that this cycle's add. That deposit may then still be changing, by tenfold or more. What one reactant deposits otherwise is named at about that share, and etching is a net loss of the metal. Such rates assume an endless supply of gas. Self-limited growth needn't be saturated, since the cycle may clear the residues that stop a reactant by itself. A window is where growth is self-limited, the metal's share of the deposit is within 9 at.% of the film's, the precursor doesn't go on depositing with its residues, and no foreign solid is named. One is named only if it's favoured at the end of every dose (in unlimited growth, of the precursor's), among the elements and the incomplete set of compounds, nearly all binary, that were calculated. The face also has to hold over one atom a nm² of each of its foreign elements, even if only in whole ligands, so a solid may be favoured within a window too. Of several, the one that gains most for each of its atoms is named, though another may be more stable. All four functionals put every checked deposition from a halide, a carbonyl or RuO4 too far uphill, by about half of its enthalpy's mean size, so a lack of growth, or etching, may be false even where they agree.", "doubt": "With no Hubbard U, rev-vdW-DF2 forms NiO from its elements with a static energy of -1.50 eV, 40% less in size than r²SCAN+rVV10's -2.51, so it may miss an oxide. The precursor's carbon has no sink in the model's main runs, so any that stays shuts the face, and limits the growth by assumption. A lack of deposition by the precursor alone, or a window's upper end, is therefore no sign that it's stable. In the other limit, if its carbon can also become graphite with no barrier, which may be too easy, the precursor alone first goes on depositing at 350 °C in rev-vdW-DF2. Only bare C atoms and chains become graphite, so any other fragments can jam the face, and delay that by over 100 K. Whether rev-vdW-DF2 has a window rests on which adsorbates are assumed to crowd each other.", "rev-vdW-DF2": {"outcomes": {"50 to 200 °C": "no growth of Ni, with solid C favoured", "225 to 250 °C": "self-limited growth, with solid C favoured", "275 to 650 °C": "self-limited growth"}, "°C": [100, 150, 200, 250, 300, 350, 400], "Ni in a cycle": [0, 0, 0.14, 1.7, 1.9, 2.2, 2.3], "Ni from the precursor alone, with no sink for its carbon": [0, 0, 0, 0, 0, 0, 0], "Ni from the precursor alone, if its residues can form solids, and its carbon graphite, with no barrier": [0, 0, 0, 0, 0, 2.5, 3.4], "still_changing_in_the_last_cycle": "200 °C", "earlier_cycles_that_did_grow_where_the_last_doesn't,_if_ten_or_more": {"200 °C": 90}, "C left in broken ligands by its first dose": [21, 21, 20, 25, 25, 25, 25], "at_200_°C_where_the_cycles_give_no_growth": {"left_on_each_nm2": {"NO*": 6.4, "N*": 2.7, "CCHCHCHC*": 1.8, "CO*": 1.8}, "most_limiting_step": "N2O* → N2* + O*, in the dose and purge of N2O. Its barrier on the bare face is 0.09 eV. Made ten times faster both ways, it raises the growth a few cycles later from 0.13 to 0.44, the most of 28 tried that pile up no residue. Over the last 20 of 200 more cycles the mean growth is 0.61 with that haste, and 0.079 without."}}, "r²SCAN+rVV10": {"outcomes": {"50 to 175 °C": "no growth of Ni, with solid C favoured", "200 to 225 °C": "self-limited growth, with solid C favoured", "250 to 650 °C": "self-limited growth"}, "°C": [100, 150, 200, 250, 300, 350, 400], "Ni in a cycle": [0, 0, 0.54, 1.8, 2.0, 2.2, 2.2], "Ni from the precursor alone, with no sink for its carbon": [0, 0, 0, 0, 0, 0, 0], "Ni from the precursor alone, if its residues can form solids, and its carbon graphite, with no barrier": [0, 0, 0, 0, 0, 2.5, 4.6], "earlier_cycles_that_did_grow_where_the_last_doesn't,_if_ten_or_more": {"175 °C": 17}, "C left in broken ligands by its first dose": [21, 21, 21, 25, 25, 25, 24], "at_175_°C_where_the_cycles_give_no_growth": {"left_on_each_nm2": {"O*": 8.5, "CHCCHC*": 3.9, "C2*": 0.26}, "most_limiting_step": "CHCCHC* → CCHC* + CH*, in the dose and purge of N2O. Its barrier on the bare face is 1.41 eV. Made ten times faster both ways, it raises the growth a few cycles later from 0.15 to 0.29, the most of 43 tried that pile up no residue. Over the last 20 of 200 more cycles the mean growth is 0.29 with that haste, and 0.15 without."}}, "optB88-vdW": {"outcomes": {"50 to 175 °C": "no growth of Ni, with solid C favoured", "200 to 225 °C": "self-limited growth, with solid C favoured", "250 °C": "self-limited growth, with solid Ni3N (which is unstable to its elements at 300 °C, and so stands for an impure film) favoured", "275 to 650 °C": "self-limited growth"}, "°C": [100, 150, 200, 250, 300, 350, 400], "Ni in a cycle": [0, 0, 0.29, 1.9, 2.0, 2.2, 2.4], "Ni from the precursor alone, with no sink for its carbon": [0, 0, 0, 0, 0, 0, 0], "Ni from the precursor alone, if its residues can form solids, and its carbon graphite, with no barrier": [0, 0, 0, 0, 0, 2.5, 2.8], "still_changing_in_the_last_cycle": "200 °C", "C left in broken ligands by its first dose": [21, 20, 19, 25, 25, 25, 25], "at_175_°C_where_the_cycles_give_no_growth": {"left_on_each_nm2": {"O*": 8.7, "CHCCHC*": 4.0, "NO*": 0.35, "CCHC*": 0.33}, "most_limiting_step": "CCHC* → CHC* + C*, in the dose and purge of N2O. Its barrier on the bare face is 1.28 eV. Made ten times faster both ways, it raises the growth a few cycles later from 0.00032 to 0.026, the most of 37 tried that pile up no residue. Over the last 20 of 200 more cycles the mean growth is 0.012 with that haste, and 0.00043 without."}}, "RPBE": {"outcomes": {"50 to 650 °C": "no growth of Ni"}, "°C": [100, 150, 200, 250, 300, 350, 400], "Ni in a cycle": [0, 0, 0, 0, 0, 0, 0], "Ni from the precursor alone, with no sink for its carbon": [0, 0, 0, 0, 0, 0, 0], "Ni from the precursor alone, if its residues can form solids, and its carbon graphite, with no barrier": [0, 0, 0, 0, 0, 0, 0], "C left in broken ligands by its first dose": [0, 0, 0, 0, 0, 0, 0], "at_400_°C_where_the_cycles_give_no_growth": {"left_on_each_nm2": {"O*": 4.8}, "most_limiting_step": "Ni(EtCp)2* → Ni(cyclo[C(CHCH3)CHCHCHCH])(EtCp)* + H*, in the dose and purge of Ni(EtCp)2. Its barrier on the bare face is 0.79 eV. Made ten times faster both ways, it raises the growth a few cycles later from 1.4e-07 to 1.5e-06, the most of 20 tried that pile up no residue. Over the last 20 of 200 more cycles the mean growth is 1.5e-06 with that haste, and 1.4e-07 without."}}, "rev-vdW-DF2, if every adsorbate crowds every other": {"50 to 225 °C": "no growth of Ni, with solid C favoured", "250 °C": "self-limited growth, with solid C favoured", "275 °C": "no growth of Ni, with solid NiO favoured", "300 to 325 °C": "self-limited growth, with solid C favoured", "350 to 400 °C": "no growth of Ni, with solid NiO favoured", "425 to 650 °C": "no growth of Ni"}}, "one_simulated_cycle": {"about": "Cycle 4 of rev-vdW-DF2's simulation at 350 °C, on each nm². Only the largest amounts are given.", "doses": [{"dose": "Ni(EtCp)2", "gases_given_off_less_taken_up": {"H2(g)": 12, "CO(g)": 6.4, "Ni(EtCp)2(g)": -2.2, "CO2(g)": 0.65, "H2O(g)": 0.59, "HCN(g)": 0.5}, "left_after_its_purge": {"CCHCHCHC*": 4.0, "CCHCCHC*": 0.59, "CCHCHC*": 0.091, "C2*": 0.071}}, {"dose": "N2O", "gases_given_off_less_taken_up": {"N2O(g)": -48, "N2(g)": 47, "CO2(g)": 16, "CO(g)": 7.1, "H2(g)": 6.6, "NO(g)": 0.97, "HCN(g)": 0.029}, "left_after_its_purge": {"O*": 8.3, "CN*": 0.5}}]}, "simulated_window_up_to_400_°C": {"rev-vdW-DF2": "275 to 400 °C", "r²SCAN+rVV10": "250 to 400 °C", "optB88-vdW": "275 to 400 °C", "RPBE": "none", "agreement": "The functionals disagree on whether there is one.", "rev-vdW-DF2, if every adsorbate crowds every other": "none", "what the precursor's own deposition leaves of each window if its carbon can also become graphite with no barrier": {"rev-vdW-DF2": "275 to 325 °C", "r²SCAN+rVV10": "250 to 300 °C", "optB88-vdW": "275 to 325 °C"}, "caveat": "Within rev-vdW-DF2's window, a long dose of the precursor by itself favours solid C. It might go on decomposing on that solid, which the model can't show, so a real window may end far lower.", "solids_within_a_cycle": "At 350 °C rev-vdW-DF2 favours solid C after Ni(EtCp)2, by 0.85 eV an atom. The model keeps such atoms on top, for another dose to remove, so a real film may be less pure, or that solid.", "self-limited growth, without the window's other conditions": {"rev-vdW-DF2": "225 to 400 °C", "r²SCAN+rVV10": "200 to 400 °C", "optB88-vdW": "200 to 400 °C", "RPBE": "none"}}}